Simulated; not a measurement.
{"formula": "BaPd2S3", "space_group": "P4_12_12", "property": "relaxed structure and formation energy", "method": {"name": "r²SCAN", "program": "dft", "known_error": "On compounds other than oxides and halides in our tests, it missed measured formation enthalpies by 0.06 eV per atom and volumes by 1.6% on average. Its competing phases and elements may have used any of our builds. Put on one zero, their energies agreed within 0.13 meV per atom in nine of ten, but about one magnetic run in fifty ended in another state."}, "notes": ["The hull is built from a list of measured and predicted phases of these elements, in the same method. Most of those were relaxed by a learned potential and then loosely by DFT, which in a few left the potential's cell as it was.", "In our tests the cohesive energies of 22 transition metals missed by 0.4 eV per atom on average, and a compound carries its elements' errors in proportion.", "A label such as S1 counts that element's sites, in the structure's order.", "Our list of phases has no other structure of this formula, so none was compared."], "caution": "Some of these results are doubtful; see the notes after them.", "structure": {"cell": {"a": 6.755, "c": 12.56}, "sites": [["Ba", "4a", 0.1928, 0.1928, 0], ["Pd", "8b", 0.0024, 0.2507, 0.3747], ["S", "4a", 0.7485, 0.7485, 0], ["S", "8b", 0.1826, 0.2527, 0.7499]], "relaxed_in": "r²SCAN", "before_relaxation": {"source": "a guess, made by putting other elements into another crystal's structure, and relaxing or resizing it with learned potentials", "space_group": "P4_12_12", "cell": {"a": 6.738, "c": 12.621}, "sites": [["Ba", "4a", 0.2235, 0.2235, 0], ["Pd", "8b", 0.0034, 0.2503, 0.3748], ["S", "4a", 0.7471, 0.7471, 0], ["S", "8b", 0.2225, 0.2539, 0.7527]]}}, "values": {"formation_energy_eV_per_atom": -1.103, "energy_above_hull_meV_per_atom": 18, "cohesive_energy_eV_per_atom": 4.29, "band_gap_eV": 0.89, "gap_is_direct": false, "least_direct_gap_eV": 1.18, "density_g_per_cm3": 5.17, "volume_Å3_per_atom": 23.88, "magnetic_order": "none", "dimensions_of_bonding": 3, "is_polar": false, "nearest_neighbours_Å": {"Pd–S": 2.3, "Ba–S": 3.17}, "neighbours": {"Ba": "6 S (2 at 3.17, 2 at 3.33 and 2 at 3.47 Å) [BaS₆ octahedron, angles 77 to 102°]", "Pd": "4 S (1 at 2.30, 1 at 2.31 and 2 at 2.35 Å) [PdS₄ square, angles 86 to 94°]", "S1": "4 Pd (2 at 2.30 and 2 at 2.31 Å)", "S2": "2 Pd at 2.35 Å (92° apart) and 3 Ba (1 at 3.17, 1 at 3.33 and 1 at 3.47 Å)"}, "shortest_distances_of_other_pairs_Å": {"Pd–Pd": 3.38, "Ba–Pd": 3.63}, "lowest_mixture_of_other_formulas": [{"formula": "PdS", "space_group": "P4_2/m", "share_of_atoms": 0.667, "formation_energy_eV_per_atom": -0.467, "structure_is_from": "the Materials Project"}, {"formula": "BaS", "space_group": "Fm-3m", "share_of_atoms": 0.333, "formation_energy_eV_per_atom": -2.428, "structure_is_from": "the Materials Project"}], "energy_above_that_mixture_meV_per_atom": 18}, "notes_on_the_results": {"notes": ["DFT reaches this structure both by itself and after a learned potential has taken the relaxation's first steps. No distortion of lower symmetry was looked for, except any that an order of spins or orbitals brings, so the crystal may be unstable against one.", "In a separate calculation of its elastic constants at 0 K, a strain lowered the structure's energy, so it came out mechanically unstable. These values are for it undistorted.", "Through its 6 S, Ba shares edges with 4 Ba, and corners with 4 Ba (Ba–S–Ba 168°) and 12 Pd. Through its 4 S, Pd shares edges with 2 Pd, and corners with 6 Ba and 4 Pd (Pd–S–Pd 117 to 118°).", "The formation energy is relative to bcc Ba, fcc Pd (ferromagnetic in r²SCAN, unlike the real metal; the moments lower that metal by about 10 meV per Pd atom) and orthorhombic S₈.", "No moments survive from a start with parallel spins.", "The band gap is indirect, from Γ to a point near k = (0.31, 0.31, 0). The least direct gap lies at a point near k = (0.21, 0.04, 0). Here k is in the reciprocal axes of the conventional cell.", "At its size, the gap in r²SCAN is typically 20 to 40% too narrow, by our tests, and can be under half the real one."]}, "run_times": {"relaxation_and_ground_state": ["The learned potential PET-MAD, first guess at the structure, which DFT may not use (24 atoms): 12 s on 4 vCPUs (AMD EPYC).", "r²SCAN single point, 4 runs (24 atoms): from 51 s (16 k-points, spin-polarised) to 55 s (64 k-points) on 4 vCPUs, summing to 3.5 min.", "r²SCAN relaxation (24 atoms, 36 k-points, 5 steps): 24 s on 16 vCPUs (AMD EPYC).", "r²SCAN relaxation (24 atoms, 16 k-points, 5 steps): 44 s on 4 vCPUs (AMD EPYC).", "r²SCAN single point with band energies, 3 runs (24 atoms, 64 k-points): from 20 s (bands at 7 k-points) to 39 s (bands at 43 k-points) on 16 vCPUs (AMD EPYC), summing to 92 s.", "Together these used 49 vCPU-minutes."]}}